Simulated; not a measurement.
{"material": "Im-3m Ir₃Ge₇(100) on Pm-3m VRh₃(100)", "family": "joints between two conductors", "design": {"substrate": "VRh3", "film": "Ir3Ge7", "fit": 1}, "method": "One abrupt interface between two stoichiometric slabs in vacuum, at 0 K, with the film strained to the substrate. Indices are on the axes of each space group's standard setting. Each crystal was relaxed beforehand in r²SCAN+rVV10 in VASP. The learned potential PET-MAD ranked its faces and endings, and with D3 chose the arrangement, and but for magnetic metals and some other magnets set the film's thinning and inner displacements and each slab's far face, which DFT holds as they are. r²SCAN+rVV10 in our DFT code (PAW, 480 eV, dipole correction) relaxed up to 6 Å on each side of the interface, and the same atoms of each slab alone, for up to three pairs of endings. The values are those of the pair with the highest work of separation less the cost of its two cuts, which is the potential's less what the bare slabs gain in DFT.", "check_against_measurements": {"summary": "The works were compared with published values for 30 pairs. The 6 pairs of solid elements, whose values rest on estimated surface energies, were 0.27 J/m² off (root mean square), but the 24 of a metal on a carbide, nitride or boride, mostly measured as liquid drops and then raised by 28% (the median by which the solid metals' calculated surface energies exceed their liquids' measured surface tensions), were 1.3 J/m² too high on average, and their differences hardly beat predicting none (1.15 against 1.26 J/m²). The work functions of 41 faces, nearly all of elements, were 0.31 eV off, and 0.11 eV too low on average. Works between other compounds, and the distance, are unchecked. About a fifth of the library was added after this comparison: most of its magnets, ordered alloys and semimetals, every crystal of over 24 atoms, and those with Pr, Nd or a noble gas.", "properties": {"work of separation": {"bar": "missed, with an error in a change of 1.18 J/m², against a bar of 0.45 and 1.44 for predicting no change", "least_change_taken_as_resolved": "1.45 J/m²"}, "contact potential": {"bar": "missed, with an error in a change of 0.41 eV, against a bar of 0.30 and 0.82 for predicting no change", "least_change_taken_as_resolved": "0.45 eV"}}}, "warnings": ["Nothing tests how far the two crystals would react in time, or whether this interface could be grown. Other faces, endings or oxygen contents can give very different values."], "caution": "Some of these results are doubtful; see the notes after them.", "substrate": {"formula": "VRh3", "space_group": "Pm-3m", "lattice_lengths_A": [3.769, 3.769, 3.769], "face": "(100)", "cells_in_the_ending": 1, "outer_planes_before_relaxing": "VRh, Rh₂ at 1.9 Å", "on_the_relaxed_bare_face": "each element's outermost atom lies at a depth of 0.0 Å for Rh and 0.2 Å for V", "bare_work_function_eV": 5.02}, "film": {"formula": "Ir3Ge7", "space_group": "Im-3m", "lattice_lengths_A": [8.674, 8.674, 8.674], "face": "(100)", "cells_in_the_ending": 1, "outer_planes_before_relaxing": "Ge, IrGe₄ at 0.7 Å, Ir₄Ge₄ at 2.2 Å (the cut goes through a plane of Ge₂, and leaves it partly filled, with Ge)", "on_the_relaxed_bare_face": "each element's outermost atom lies at a depth of 0.0 Å for Ge and 1.1 Å for Ir", "note": "The lattice lengths are the unstrained crystal's, and the bare levels the strained film's.", "bare_work_function_eV": 4.65}, "fit": "1 cell of Ir₃Ge₇(100) on 5 of VRh₃(100), with [010] along [012], in 71.0 Å² and 140 atoms; the film is strained by −2.8% and −2.8% in the plane and +2.7% along its normal", "values": {"work_of_separation_J_per_m2": 3.93, "shortest_distance_across_A": 2.36, "contact_potential_eV": -0.37}, "standard_errors": {}, "definitions": {"work_of_separation_J_per_m2": "The energy to part the interface into two relaxed slabs, with the film still strained.", "shortest_distance_across_A": "The shortest distance between an atom of the substrate and one of the film.", "contact_potential_eV": "The film's work function less the substrate's, on the bare faces that join."}, "search": ["the learned potential PET-MAD, with D3's dispersion, relaxed 48 placings of 6 pairs of endings, and has a work of separation of 3.95 J/m² for this one", "VRh₃ ends, before relaxing and in one cell of its face, in VRh, Rh₂ at 1.9 Å", "Ir₃Ge₇ ends, before relaxing and in one cell of its face, in Ge, IrGe₄ at 0.7 Å, Ir₄Ge₄ at 2.2 Å (the cut goes through a plane of Ge₂, and leaves it partly filled, with Ge)"], "other_endings": ["in the same DFT with Ir₃Ge₇ ending in Ge₂, IrGe₄ at 0.7 Å, Ir₄Ge₄ at 2.2 Å, which ranks 0.18 J/m² behind: contact potential −0.60 eV and work of separation 3.77 J/m², with a bare work function of 4.42 eV for Ir₃Ge₇ and Ir–V nearest across (its joined cell's furthest atom, of V, moved 0.44 Å; less sure, for a rearranged bare slab)", "in the same DFT with Ir₃Ge₇ ending in IrGe₄, Ir₄Ge₄ at 1.5 Å, IrGe₄ at 2.9 Å, which ranks 0.35 J/m² behind: contact potential −0.23 eV and work of separation 3.89 J/m², with a bare work function of 4.79 eV for Ir₃Ge₇ and Ir–V nearest across (its joined cell's furthest atom, of Ge, moved 0.82 Å)"], "bonding": "shortest distance across 2.36 Å (Ir–V, the film's atom first); contacts within 1.17 times their covalent radii and 0.7 Å of both atoms' shortest: Ir–V 1.4 per nm² at 2.36 Å, Ge–Rh 16.9 per nm² at 2.40–2.76 Å, Ge–V 14.1 per nm² at 2.50–3.10 Å, Ir–Rh 1.4 per nm² at 2.93 Å", "structure": {"cell_A": [[3.769, 7.539, 0.0], [-7.539, 3.769, 0.0], [0.0, 0.0, 43.2]], "symbols": "Rh Rh V Rh Rh Rh V Rh Rh Rh V Rh Rh Rh V Rh Rh Rh V Rh Rh Rh V Rh Rh Rh V Rh Rh Rh V Rh Rh Rh V Rh Rh Rh V Rh Rh Rh V Rh Rh Rh V Rh Rh Rh V Rh Rh Rh V Rh Rh Rh V Rh Rh Rh V Rh Rh Rh V Rh Rh Rh V Rh Rh Rh V Rh Rh Rh V Rh Ge Ge Ge Ge Ge Ir Ir Ir Ir Ir Ge Ge Ge Ge Ir Ge Ge Ge Ge Ge Ge Ge Ge Ge Ge Ir Ir Ir Ir Ir Ge Ge Ge Ge Ir Ge Ge Ge Ge Ge Ge Ge Ge Ge Ge Ir Ir Ir Ir Ir Ge Ge Ge Ge Ir Ge Ge Ge Ge Ge", "substrate_atoms": 80, "positions_from_the_learned_potential_A": [[-3.77, 5.66, 7.51], [-1.88, 3.77, 7.51], [-3.77, 3.77, 9.2], [-1.89, 5.65, 9.29], [-3.77, 5.65, 11.17], [-1.89, 3.77, 11.17], [-3.77, 3.77, 13.01], [-1.88, 5.65, 13.01], [-3.77, 5.65, 14.89], [-1.88, 3.77, 14.89], [-3.77, 3.78, 16.68], [-1.91, 5.65, 16.76], [-3.78, 5.62, 18.71], [-1.89, 3.78, 18.66], [-3.62, 3.75, 20.49], [-1.86, 5.8, 20.65], [-3.77, 9.42, 7.51], [-1.88, 7.54, 7.51], [-3.77, 7.54, 9.2], [-1.89, 9.42, 9.29], [-3.77, 9.42, 11.17], [-1.89, 7.54, 11.17], [-3.77, 7.54, 13.01], [-1.88, 9.42, 13.01], [-3.77, 9.42, 14.89], [-1.88, 7.54, 14.89], [-3.78, 7.53, 16.71], [-1.89, 9.45, 16.78], [-3.78, 9.41, 18.66], [-1.91, 7.55, 18.61], [-3.79, 7.51, 20.25], [-1.78, 9.36, 20.65], [0.0, 1.89, 7.51], [-5.65, 3.77, 7.51], [-7.53, 3.77, 9.2], [-5.66, 5.65, 9.29], [-0.0, 1.88, 11.17], [-5.66, 3.77, 11.17], [0.0, 0.0, 13.01], [-5.65, 5.65, 13.01], [0.0, 1.88, 14.89], [-5.65, 3.77, 14.89], [-7.52, 3.78, 16.7], [-5.64, 5.65, 16.79], [0.03, 1.88, 18.66], [-5.62, 3.76, 18.75], [-3.77, 11.28, 20.27], [-5.7, 5.61, 20.79], [0.0, 5.66, 7.51], [-5.65, 7.54, 7.51], [0.0, 3.77, 9.2], [1.88, 5.65, 9.29], [-0.0, 5.65, 11.17], [1.88, 3.77, 11.17], [0.0, 3.77, 13.01], [1.88, 5.65, 13.01], [-0.0, 5.65, 14.89], [1.88, 3.77, 14.89], [0.01, 3.76, 16.69], [1.89, 5.63, 16.77], [-0.03, 5.64, 18.63], [1.84, 3.77, 18.73], [-0.14, 3.78, 20.41], [1.66, 5.68, 20.66], [-3.77, 1.89, 7.51], [1.89, 7.54, 7.51], [0.0, 7.54, 9.2], [-1.89, 1.88, 9.29], [-0.0, 9.42, 11.17], [1.88, 7.54, 11.17], [0.0, 7.54, 13.01], [-1.88, 1.88, 13.01], [0.0, 9.42, 14.89], [1.88, 7.54, 14.89], [-0.0, 7.54, 16.68], [-1.87, 1.89, 16.76], [-3.75, 1.94, 18.64], [1.92, 7.52, 18.61], [0.04, 7.58, 20.18], [-1.84, 1.84, 20.54], [-1.93, 6.8, 35.69], [-5.16, 3.67, 34.36], [1.13, 3.71, 34.31], [-0.15, 1.11, 34.27], [-4.04, 6.12, 34.23], [-0.25, 7.45, 34.23], [-4.49, 8.09, 32.67], [-3.27, 10.52, 32.68], [-0.78, 3.04, 32.7], [-3.21, 4.26, 32.69], [-1.05, 5.5, 33.0], [-2.87, 1.98, 33.72], [-2.0, 8.4, 32.91], [1.77, 6.49, 33.13], [-0.17, 7.33, 31.44], [1.14, 3.62, 31.33], [-5.12, 3.62, 31.34], [-3.87, 6.15, 31.31], [-0.15, 1.12, 31.34], [-2.04, 3.57, 30.59], [-3.91, 9.3, 30.56], [0.49, 5.5, 29.91], [-0.75, 9.24, 29.94], [-1.99, 6.76, 29.88], [1.71, 8.0, 29.95], [-5.79, 5.5, 29.76], [-2.63, 2.39, 28.38], [-1.41, 4.83, 28.38], [-2.68, 8.65, 28.38], [2.41, 6.11, 28.38], [-6.72, 3.62, 28.38], [-4.85, 7.38, 28.38], [-0.13, 2.67, 28.38], [-3.91, 4.56, 28.38], [-5.79, 5.5, 26.99], [-0.75, 9.25, 26.9], [0.48, 5.5, 26.88], [1.73, 8.01, 26.91], [-2.01, 6.74, 26.88], [-3.91, 9.28, 26.21], [-2.05, 3.59, 26.08], [-5.15, 3.59, 25.46], [1.13, 3.62, 25.45], [-0.18, 1.13, 25.47], [-3.86, 6.07, 25.42], [-0.14, 7.38, 25.42], [-4.47, 8.04, 24.09], [-3.32, 10.53, 24.09], [-0.75, 3.02, 24.04], [-3.32, 4.19, 23.94], [-1.17, 5.13, 22.86], [-2.89, 2.04, 22.71], [-1.94, 8.29, 24.0], [1.65, 6.51, 23.94], [-0.21, 7.35, 22.54], [1.28, 3.72, 22.45], [-5.3, 3.64, 22.43], [-3.79, 6.09, 22.4], [-0.14, 1.28, 22.42], [-3.85, 9.33, 21.96]], "relaxed_positions_A": [[-3.77, 5.66, 7.51], [-1.88, 3.77, 7.51], [-3.77, 3.77, 9.2], [-1.89, 5.65, 9.29], [-3.77, 5.65, 11.17], [-1.89, 3.77, 11.17], [-3.77, 3.77, 13.01], [-1.88, 5.65, 13.01], [-3.77, 5.65, 14.89], [-1.88, 3.77, 14.89], [-3.77, 3.78, 16.68], [-1.9, 5.65, 16.77], [-3.78, 5.63, 18.72], [-1.89, 3.79, 18.67], [-3.64, 3.75, 20.5], [-1.87, 5.77, 20.61], [-3.77, 9.42, 7.51], [-1.88, 7.54, 7.51], [-3.77, 7.54, 9.2], [-1.89, 9.42, 9.29], [-3.77, 9.42, 11.17], [-1.89, 7.54, 11.17], [-3.77, 7.54, 13.01], [-1.88, 9.42, 13.01], [-3.77, 9.42, 14.89], [-1.88, 7.54, 14.89], [-3.77, 7.54, 16.7], [-1.89, 9.44, 16.78], [-3.77, 9.4, 18.7], [-1.89, 7.57, 18.65], [-3.78, 7.5, 20.27], [-1.78, 9.37, 20.69], [0.0, 1.89, 7.51], [-5.65, 3.77, 7.51], [-7.53, 3.77, 9.2], [-5.66, 5.65, 9.29], [-0.0, 1.88, 11.17], [-5.66, 3.77, 11.17], [0.0, 0.0, 13.01], [-5.65, 5.65, 13.01], [0.0, 1.88, 14.89], [-5.65, 3.77, 14.89], [-7.52, 3.78, 16.7], [-5.63, 5.65, 16.79], [0.04, 1.89, 18.67], [-5.61, 3.76, 18.76], [-3.78, 11.3, 20.29], [-5.69, 5.61, 20.77], [0.0, 5.66, 7.51], [-5.65, 7.54, 7.51], [0.0, 3.77, 9.2], [1.88, 5.65, 9.29], [-0.0, 5.65, 11.17], [1.88, 3.77, 11.17], [0.0, 3.77, 13.01], [1.88, 5.65, 13.01], [0.0, 5.65, 14.89], [1.88, 3.77, 14.89], [0.01, 3.76, 16.69], [1.89, 5.64, 16.78], [-0.02, 5.64, 18.66], [1.85, 3.76, 18.74], [-0.12, 3.8, 20.41], [1.69, 5.67, 20.67], [-3.77, 1.89, 7.51], [1.89, 7.54, 7.51], [0.0, 7.54, 9.2], [-1.89, 1.88, 9.29], [-0.0, 9.42, 11.17], [1.88, 7.54, 11.17], [0.0, 7.54, 13.01], [-1.88, 1.88, 13.01], [0.0, 9.42, 14.89], [1.88, 7.54, 14.89], [-0.01, 7.54, 16.69], [-1.88, 1.89, 16.77], [-3.76, 1.94, 18.66], [1.93, 7.52, 18.64], [0.07, 7.6, 20.22], [-1.82, 1.88, 20.51], [-1.96, 6.77, 35.72], [-5.19, 3.65, 34.39], [1.11, 3.69, 34.34], [-0.17, 1.09, 34.31], [-4.06, 6.09, 34.26], [-0.27, 7.43, 34.26], [-4.51, 8.06, 32.7], [-3.3, 10.49, 32.71], [-0.81, 3.01, 32.74], [-3.23, 4.24, 32.73], [-1.08, 5.47, 33.03], [-2.9, 1.96, 33.75], [-2.03, 8.37, 32.94], [1.74, 6.46, 33.16], [-0.19, 7.3, 31.47], [1.11, 3.59, 31.36], [-5.15, 3.6, 31.38], [-3.9, 6.13, 31.34], [-0.18, 1.1, 31.37], [-2.06, 3.54, 30.62], [-3.94, 9.28, 30.6], [0.46, 5.48, 29.94], [-0.77, 9.21, 29.97], [-2.02, 6.73, 29.92], [1.68, 7.97, 29.98], [-5.82, 5.47, 29.8], [-2.66, 2.37, 28.42], [-1.43, 4.81, 28.42], [-2.71, 8.63, 28.41], [2.39, 6.08, 28.42], [-6.75, 3.59, 28.42], [-4.87, 7.35, 28.42], [-0.15, 2.64, 28.42], [-3.94, 4.53, 28.42], [-5.81, 5.47, 27.01], [-0.77, 9.2, 26.93], [0.46, 5.5, 26.92], [1.68, 7.98, 26.93], [-2.03, 6.72, 26.91], [-3.94, 9.25, 26.23], [-2.08, 3.58, 26.11], [-5.17, 3.56, 25.47], [1.08, 3.6, 25.47], [-0.21, 1.11, 25.49], [-3.9, 6.05, 25.43], [-0.17, 7.35, 25.4], [-4.51, 8.02, 24.09], [-3.36, 10.51, 24.1], [-0.82, 2.99, 24.06], [-3.33, 4.15, 23.94], [-1.22, 5.05, 22.8], [-2.95, 2.01, 22.65], [-1.98, 8.27, 23.98], [1.61, 6.47, 23.9], [-0.27, 7.29, 22.54], [1.25, 3.66, 22.5], [-5.35, 3.66, 22.47], [-3.8, 6.07, 22.43], [-0.22, 1.25, 22.45], [-3.85, 9.33, 22.01]], "largest_force_eV_per_A": 0.029}, "notes_on_the_results": {"warnings": ["The joined cell has rearranged, moving an atom of Ge in Ir₃Ge₇ by 1.4 Å, and another search could end elsewhere.", "Alone, the slab of Ir₃Ge₇ has rearranged, moving an atom of Ge by 3.1 Å. Its bare levels are that slab's, and the work is measured against it."]}, "run_times": ["structure search with the learned potential PET-MAD and D3 (140 atoms): 381 s on 16 vCPUs (AMD EPYC).", "r²SCAN+rVV10 relaxation of a slab in our DFT code, 7 runs (60 to 140 atoms): 127 to 1,297 s each on 16 vCPUs (Intel Xeon).", "r²SCAN+rVV10 single point of a slab in our DFT code, 3 runs (140 atoms): 157 to 240 s each on 60 vCPUs (AMD EPYC, Intel Xeon).", "r²SCAN+rVV10 single point of a slab in our DFT code, 4 runs (60 to 80 atoms): 96 to 226 s each on 16 vCPUs (Intel Xeon)."]}